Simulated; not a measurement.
{"formula": "Zr3Ru4Sb", "space_group": "R-3m", "property": "relaxed structure and formation energy", "method": {"name": "r²SCAN", "program": "dft", "known_error": "On alloys and other crystals with few anions or none in our tests, it missed measured formation enthalpies by 0.05 eV per atom and volumes by 1.5% on average. Its competing phases and elements may have used any of our builds. Put on one zero, their energies agreed within 0.13 meV per atom in nine of ten, but about one magnetic run in fifty ended in another state."}, "notes": ["A learned potential took the relaxation's first steps, and DFT finished it. No distortion of lower symmetry was looked for, except any that an order of spins or orbitals brings, so the crystal may be unstable against one.", "The values with spin–orbit coupling rest on a further run, with no atom moved and the spins started along c. All the others leave it out.", "The hull is built from a list of measured and predicted phases of these elements, in the same method. Most of those were relaxed by a learned potential and then loosely by DFT, which in a few left the potential's cell as it was.", "In our tests the cohesive energies of 22 transition metals missed by 0.4 eV per atom on average, and a compound carries its elements' errors in proportion.", "The states at the Fermi level are averaged over about 0.1 eV.", "A label such as Zr1 counts that element's sites, in the structure's order.", "The formation energy is relative to ω-Zr (lower in r²SCAN than its usual form), hcp Ru and rhombohedral Sb.", "Our list of phases has no other structure of this formula, so none was compared.", "The magnetic orders were compared without spin–orbit coupling, which is strong on Ru, and can change which is lowest."], "caution": "Some of these results are doubtful; see the notes after them.", "structure": {"cell": {"a": 4.574, "c": 22.631}, "sites": [["Zr", "3a", 0, 0, 0], ["Zr", "6c", 0, 0, 0.2479], ["Ru", "6c", 0, 0, 0.123], ["Ru", "6c", 0, 0, 0.3744], ["Sb", "3b", 0, 0, 0.5]], "relaxed_in": "r²SCAN", "before_relaxation": {"source": "a guess, made by putting other elements into another crystal's structure, and relaxing or resizing it with learned potentials", "space_group": "R-3m", "cell": {"a": 4.586, "c": 22.477}, "sites": [["Zr", "3a", 0, 0, 0], ["Zr", "6c", 0, 0, 0.2479], ["Ru", "6c", 0, 0, 0.125], ["Ru", "6c", 0, 0, 0.3761], ["Sb", "3b", 0, 0, 0.5]]}}, "values": {"formation_energy_eV_per_atom": -0.609, "energy_above_hull_meV_per_atom": 57, "cohesive_energy_eV_per_atom": 6.21, "band_gap_eV": 0.0, "states_at_fermi_level_per_eV_per_atom": 0.58, "unenhanced_sommerfeld_coefficient_mJ_per_K2_per_mol_of_atoms": 1.36, "density_g_per_cm3": 9.71, "volume_Å3_per_atom": 17.09, "magnetic_order": "ferromagnetic", "kind_of_order_is_decided_in_this_method": true, "net_moment_μB_per_formula_unit": 0.84, "formation_energy_with_spin_orbit_eV_per_atom": -0.606, "band_gap_with_spin_orbit_eV": 0.0, "states_at_fermi_level_with_spin_orbit_per_eV_per_atom": 0.58, "dimensions_of_bonding": 3, "is_polar": false, "nearest_neighbours_Å": {"Zr–Ru": 2.77, "Ru–Sb": 2.82}, "neighbours": {"Zr1": "8 Ru (2 at 2.78 and 6 at 2.80 Å) and 6 Zr at 3.27 Å", "Zr2": "8 Ru at 2.77 to 2.86 Å, 3 Sb at 3.22 Å and 3 Zr at 3.27 Å", "Ru1": "5 Zr (3 at 2.77, 1 at 2.78 and 1 at 2.83 Å), 3 Sb at 2.82 Å and 6 Ru (3 at 3.23 and 3 at 3.30 Å)", "Ru2": "7 Zr (3 at 2.80, 3 at 2.82 and 1 at 2.86 Å), 1 Sb at 2.84 Å and 6 Ru at 3.23 Å", "Sb": "8 Ru (6 at 2.82 and 2 at 2.84 Å) and 6 Zr at 3.22 Å"}, "lowest_mixture_of_other_formulas": [{"formula": "ZrRu", "space_group": "Pm-3m", "share_of_atoms": 0.5, "formation_energy_eV_per_atom": -0.72, "structure_is_from": "the Materials Project"}, {"formula": "Zr2Ru3Sb2", "space_group": "R3m", "share_of_atoms": 0.438, "formation_energy_eV_per_atom": -0.698, "structure_is_from": "OQMD"}, {"formula": "Ru", "share_of_atoms": 0.062}], "energy_above_that_mixture_meV_per_atom": 57}, "notes_on_the_results": {"notes": ["The relaxed crystal is itself among the listed phases, one built by analogy with a form of Zr₃Ru₄In.", "DFT often gives a metal weak moments that the real one lacks, so this one's may not be real."]}, "run_times": {"relaxation_and_ground_state": ["The learned potential PET-MAD, first guess at the structure, which DFT may not use (8 atoms): 11 s on 4 vCPUs (AMD EPYC).", "r²SCAN single point, 8 runs: from 8 s (8 atoms, 256 k-points, light settings) to 57 s (16 atoms, 128 k-points, spin-polarised, light settings) on 4 vCPUs (AMD EPYC), summing to 3.5 min.", "r²SCAN single point, 6 runs (spin-polarised): from 13 s (16 atoms, 128 k-points, light settings) to 57 s (16 atoms, 432 k-points) on 16 vCPUs (AMD EPYC), summing to 2.7 min.", "r²SCAN relaxation, 2 runs (spin-polarised): 12 s (8 atoms, 256 k-points, 6 steps) and 44 s (16 atoms, 128 k-points, 5 steps) on 16 vCPUs (AMD EPYC).", "r²SCAN single point, 2 runs (8 atoms, 256 k-points, spin-polarised, light settings): 76 to 87 s each on 4 vCPUs (AMD EPYC).", "r²SCAN single point, 4 runs (16 atoms, 128 k-points, spin-polarised, light settings): 36 to 48 s each on 16 vCPUs (AMD EPYC), summing to 2.8 min.", "r²SCAN single point with band energies (8 atoms, 864 k-points, bands at 154 k-points, spin-polarised): 15 s on 16 vCPUs (AMD EPYC).", "r²SCAN single point with density of states (8 atoms, 196 k-points, 1,568-point k-mesh for the density of states, spin-polarised): 11 s on 16 vCPUs (AMD EPYC).", "r²SCAN+SOC single point with density of states (8 atoms, 196 k-points, 1,568-point k-mesh for the density of states): 33 s on 16 vCPUs (AMD EPYC).", "Together these used 2.4 vCPU-hours."]}}